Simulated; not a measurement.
{"formula": "Na3Li3MgI8", "space_group": "R-3m", "property": "Bader charges", "method": {"name": "r²SCAN+rVV10, with Bader's analysis of the density", "program": "our DFT code", "known_error": "In our tests on over 100 crystals, our DFT code's and VASP's mean charges of an element differed by 0.01 e in the median, and by about 0.3 e at most, in perchlorates, where our DFT code's match a calculation with all the electrons."}, "notes": ["A Bader charge is not an oxidation state: in a salt it's usually smaller, and in an alloy it also counts how the atoms share the space.", "Our own script averages the atoms' charges, and gives any maximum of the density on a bond between two like atoms of a non-metal or metalloid to those atoms.", "The values leave out spin–orbit coupling.", "The remaining notes are on the crystal's structure and ground state.", "The gap of a halide in r²SCAN+rVV10 is typically 25 to 35% too narrow, by our tests.", "With spin–orbit coupling a gap in r²SCAN+rVV10 is usually too narrow, so it needn't be nearer the real one than the gap without."], "structure": {"cell": {"a": 8.608, "c": 21.734}, "sites": [["Na", "9d", 0.5, 0, 0.5], ["Li", "9e", 0.5, 0, 0], ["Mg", "3a", 0, 0, 0], ["I", "6c", 0, 0, 0.2558], ["I", "18h", 0.1641, 0.8359, 0.0762]], "relaxed_in": "r²SCAN+rVV10", "starting_structure": "a calculated one from the Alexandria database"}, "values": {"mean_charges_e": {"Na": 0.86, "Li": 0.91, "Mg": 1.68, "I": -0.87}, "mean_basin_volumes_Å3": {"Na": 9.9, "Li": 4.3, "Mg": 6.7, "I": 51.6}}, "ground_state": {"method": "r²SCAN+rVV10", "program": "our DFT code", "energy_above_hull_meV_per_atom": 8, "magnetic_order": "none"}, "run_times": {"this_property": ["Our DFT code, r²SCAN+rVV10 single point with Bader charges (15 atoms, 108 k-points): 68 s on 4 vCPUs (Intel Xeon)."]}}